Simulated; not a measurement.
{"material": "amorphous Al₅₄Mg₂₄Si₁₇B₅ oxide", "nominal_atomic_percent": {"Al": 21.91, "B": 2.03, "Mg": 9.74, "O": 59.43, "Si": 6.9}, "how_its_cells_were_made": "The learned potential PET-MAD-S 1.6 cooled 6 melts of about 101 atoms (starting temperature 3400 to 3900 K) at 92 to 110 K/ps, with its pressure corrected to DFT's, to 45% of their starting temperature, and then to 300 K in a few ps. VASP, in r²SCAN+rVV10 without spin, then relaxed each glass's atoms and volume at 0 K. Springs kept the hot anions from pairing. So fast a quench leaves more disorder than a real glass has, and the composition may really crystallise or unmix.", "cell": "Number 6 of 6. One cell's values scatter about the glass's.", "atoms_in_the_cell": {"Al": 22, "B": 2, "Mg": 10, "O": 60, "Si": 7}, "structure": {"method": "A learned potential's quench, last relaxed in r²SCAN+rVV10 by our DFT code.", "cubic_cell_side_angstrom": 10.493, "positions_angstrom": {"Al": [[6.28, 7.16, 2.18], [8.97, 4.64, 4.22], [1.86, 0.15, 2.57], [6.71, 5.63, 4.9], [3.54, 6.58, 9.22], [5.72, 5.82, 7.51], [3.12, 7.29, 6.36], [4.35, 1.61, 1.45], [0.69, 6.42, 7.5], [7.38, 4.92, 10.46], [4.23, 8.97, 0.77], [4.97, 0.62, 4.04], [3.17, 10.21, 6.88], [8.75, 7.9, 3.79], [10.02, 1.04, 3.33], [9.25, 8.9, 8.67], [3.99, 6.85, 3.39], [8.63, 1.48, 7.33], [5.42, 0.91, 8.4], [8.51, 6.28, 8.68], [2.75, 1.12, 9.8], [10.17, 0.24, 0.21]], "B": [[2.13, 3.32, 10.36], [0.45, 3.53, 3.58]], "Mg": [[0.54, 9.12, 5.4], [0.63, 0.92, 7.91], [2.56, 1.84, 4.74], [7.2, 10.09, 1.67], [6.5, 2.85, 2.86], [2.74, 4.1, 7.49], [0.19, 5.48, 10.33], [5.49, 8.56, 5.98], [1.82, 5.02, 2.36], [1.35, 8.09, 10.37]], "O": [[7.0, 5.24, 8.69], [8.78, 5.93, 10.44], [1.93, 9.0, 1.96], [4.06, 7.57, 4.97], [1.08, 0.65, 9.73], [0.33, 0.76, 1.77], [7.63, 8.24, 2.43], [5.06, 3.32, 1.55], [8.75, 9.1, 5.14], [5.95, 9.03, 0.17], [1.07, 4.77, 6.73], [3.8, 8.64, 7.22], [0.96, 0.33, 4.13], [3.84, 0.29, 5.38], [1.62, 6.48, 9.03], [10.11, 9.04, 10.2], [8.38, 6.34, 4.38], [9.04, 4.39, 5.96], [8.0, 2.28, 8.7], [7.73, 8.03, 8.99], [8.41, 0.73, 0.36], [5.74, 6.3, 3.6], [5.92, 1.44, 10.02], [7.57, 3.28, 0.6], [8.39, 0.37, 3.29], [4.05, 5.06, 10.08], [9.33, 10.48, 7.97], [6.48, 6.85, 6.3], [3.65, 0.7, 8.34], [1.4, 7.44, 6.26], [3.5, 3.03, 6.09], [3.27, 8.0, 10.22], [5.8, 0.88, 2.35], [5.75, 2.05, 7.16], [2.13, 3.01, 9.01], [3.73, 5.45, 2.19], [2.18, 6.79, 3.45], [3.67, 0.13, 0.55], [10.18, 2.44, 7.21], [4.71, 8.08, 2.2], [0.81, 6.77, 1.27], [6.14, 5.72, 1.02], [9.81, 4.96, 8.39], [9.87, 2.69, 3.84], [5.43, 2.3, 4.5], [6.27, 9.95, 4.68], [9.74, 7.39, 7.88], [8.08, 1.14, 5.75], [10.46, 8.19, 3.5], [0.01, 4.81, 3.31], [7.35, 4.2, 3.86], [5.32, 7.19, 8.82], [1.74, 3.23, 3.55], [3.75, 5.89, 7.46], [2.94, 2.39, 0.55], [1.36, 4.16, 0.57], [3.37, 1.01, 2.96], [1.47, 10.28, 6.71], [5.74, 4.49, 6.13], [6.08, 9.78, 8.07]], "Si": [[5.13, 2.95, 5.98], [7.48, 1.95, 10.17], [10.12, 4.05, 7.05], [4.68, 4.82, 1.06], [6.19, 8.53, 9.12], [1.17, 7.66, 2.57], [7.83, 10.4, 4.79]]}}, "density": {"method": "The volume that VASP's r²SCAN+rVV10 gave after the learned potential's quench.", "known_error": "It was 4% from the measured density (root mean square) in 45 oxide glasses and dense films.", "g_per_cm3": 2.9}, "thermal_conductivity": {"method": "Calculated by the harmonic theory of Allen and Feldman, in r²SCAN+rVV10 without spin, by our plane-wave PAW DFT code. That relaxed the cell's atoms again at its volume, to 0.003 eV/Å, and found its force constants by perturbation theory, at 500 eV and Γ. They were interpolated to 4×4×4 wavevectors, with the long-ranged forces of the Born charges. A mode's diffusivity sums its couplings to the others by the heat flux, and we gave that sum's delta function a Gaussian's standard deviation of 1.5 meV, which is four spacings of the lower half of the modes. The modes have Bose–Einstein statistics, and the structure is frozen at every temperature. Anharmonicity, the long free paths of sound waves, any electrons' heat and a film's interfaces are left out.", "known_error": "It usually reads low, and it failed its check on films. For about 55 bulk oxide glasses at room temperature, it gave a median 0.8 of the measured value, and 0.65 to 1.1 for eight in ten. About a quarter of those were measured as diffusivities, which we multiplied by our own heat capacities. For 19 oxide and nitride films the median was 0.8 too, but that range was 0.5 to 1.6, and it predicted the changes between one laboratory's films no better than assuming none. In–Zn and In–Ga–Zn oxides read 0.45 to 0.75, and no oxide of Hf or Zr could be checked. Other temperatures are nearly unchecked, and the cold values can be much lower still, as Si₃N₄'s was at 100 K.", "at_300_k_w_per_m_k": 1.27, "along_x_y_and_z_at_300_k_w_per_m_k": [1.43, 1.28, 1.1], "by_temperature_w_per_m_k": {"100 K": 0.535, "150 K": 0.813, "200 K": 1.02, "250 K": 1.16, "300 K": 1.27, "400 K": 1.4, "500 K": 1.48, "600 K": 1.53}}, "dielectric_response": {"method": "Perturbation theory in r²SCAN+rVV10 by our DFT code, on a shifted 2×2×2 mesh, with the ions' part from the harmonic modes at Γ. One soft mode can dominate that part in a cell.", "known_error": "These weren't themselves checked against measurements. In 356 oxide cells both constants were a median 2% above those of a method in VASP, whose static constant erred by about 25% against measured oxides. That one was 1.6 to 1.8 times too high for five of nine films with much La or Zr, and only 0.4 to 0.6 of the four highest measured constants, those of Nb₂O₅, SrTa₂O₆, LaLuO₃ and a bismuth borate.", "electronic_dielectric_constant": 2.65, "static_dielectric_constant": 8.01, "mean_born_charges_e": {"Al": 2.7, "B": 1.95, "Mg": 2.05, "O": -1.75, "Si": 3.05}}, "run_times": ["r²SCAN+rVV10 relaxation, perturbation theory with a field and Allen–Feldman sums in our DFT code (101 atoms): 385 s on 16 vCPUs (AMD EPYC)."]}